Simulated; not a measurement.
{"formula": "Y2Rh2Sn3", "space_group": "C2/m", "property": "band gap", "method": {"name": "HSE06, without phonons or spin–orbit coupling", "program": "dft", "known_error": "In our tests HSE06 closed several narrow gaps, of up to 0.3 eV, and an optical one of 0.75 eV. A zero can also be false where the real crystal has a lower symmetry."}, "values": {"band_gap_eV": 0.0, "band_gap_with_spin_orbit_eV": null}, "structure": {"cell": {"a": 10.556, "b": 4.312, "c": 7.28, "beta": 113.96}, "sites": [["Y", "4i", 0.3496, 0, 0.2042], ["Rh", "4i", 0.3601, 0, 0.7868], ["Sn", "2a", 0, 0, 0], ["Sn", "4i", 0.1256, 0, 0.4514]], "relaxed_in": "r²SCAN", "starting_structure": "a calculated one from the Alexandria database"}, "ground_state": {"method": "r²SCAN", "program": "dft", "energy_above_hull_meV_per_atom": 73, "band_gap_eV": 0.0, "band_gap_with_spin_orbit_eV": 0.0, "magnetic_order": "none"}, "notes_on_the_results": {"notes": ["HSE06 with spin–orbit coupling wasn't run, since so plain a metal would have no gap with it either."]}, "run_times": {"this_property": ["HSE06 single point with band energies (7 atoms, 108 k-points, bands at 10 k-points): 23 s on 16 vCPUs (Intel Xeon)."]}}